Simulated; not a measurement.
{"formula": "NaCa2Si3O8(OH)", "space_group": "P-1", "property": "point defect", "of": {"defect": "F on O's site", "site": ["O", "2i", 0.3746, 0.7132, 0.3458]}, "method": {"name": "HSE06 supercell at one k-point, with the atoms held where r²SCAN left them after a search in PBEsol, and corrected for its size", "program": "VASP 6.6.1, with our DFT code for the band gap and the permittivities, and pydefect 0.10.1 for the correction"}, "notes": ["Only the nearest neighbours are listed, so longer bonds may be left out.", "The remaining notes are on the crystal's structure and ground state.", "The gap in r²SCAN is typically 20 to 30% too narrow, by our tests."], "caution": "Some of these results are doubtful; see the notes after them.", "structure": {"cell": {"a": 7.027, "b": 7.033, "c": 7.971, "alpha": 102.44, "beta": 95.27, "gamma": 90.71}, "sites": [["Na", "2i", 0.1579, 0.2444, 0.4459], ["Ca", "2i", 0.3572, 0.9049, 0.1441], ["Ca", "2i", 0.3588, 0.4159, 0.1528], ["H", "2i", 0.032, 0.1354, 0.1639], ["Si", "2i", 0.1536, 0.5466, 0.784], ["Si", "2i", 0.1637, 0.0989, 0.7797], ["Si", "2i", 0.3552, 0.7645, 0.5486], ["O", "2i", 0.0405, 0.9946, 0.1858], ["O", "2i", 0.0431, 0.3464, 0.1808], ["O", "2i", 0.1137, 0.3085, 0.7346], ["O", "2i", 0.2256, 0.5895, 0.6022], ["O", "2i", 0.2263, 0.9644, 0.5986], ["O", "2i", 0.3224, 0.6038, 0.9388], ["O", "2i", 0.3267, 0.1125, 0.936], ["O", "2i", 0.3746, 0.7132, 0.3458], ["O", "2i", 0.4461, 0.2028, 0.3296]], "relaxed_in": "r²SCAN", "starting_structure": "a measured one from the Crystallography Open Database"}, "values": {"host_band_gap_eV": 6.76, "stable_charges": [1, -1], "transition_levels": [{"charges": "+1/-1", "above_valence_band_eV": 5.35, "below_conduction_band_eV": 1.41}]}, "ground_state": {"method": "r²SCAN", "program": "our DFT code", "energy_above_hull_meV_per_atom": 0, "magnetic_order": "none"}, "notes_on_the_results": {"notes": ["Charges from +1 to −1 were calculated, in a supercell of 96 atoms whose images lie 10.0 Å apart. There, at one mean-value k-point, away from Γ, VASP relaxed 13 defect structures with PBEsol, and then, with r²SCAN, the best at each charge that the defect held. A relaxation stops, often at its first step in the second functional, once it is predicted to gain under 4 meV more in the first or 8 meV in the second, and that gain is counted. One that runs out of steps may have up to 50 meV left. The size correction (after Kumagai and Oba) uses a static permittivity of 5.9 to 8.0 by axis. Of three sites it is on the one that is lowest at a charge of +1, by 0.06 and 1.16 eV in PBEsol. Its other charges were started only there, and on another site its levels may differ. Of the nine sites that O has, only three were calculated.", "VASP then ran HSE06 on three of the defect's structures and on the perfect cell, with the atoms held. Those are the states that were stable in r²SCAN or might become so, and the hybrid hasn't tested any other charge. The valence-band top is the perfect cell's highest level, moved by r²SCAN's step from its k-point to the true top, and the gap of 6.8 eV is HSE06's by our DFT code.", "As the Fermi level rises through the gap, the defect's charge goes from +1 to −1. (+1/−1) lies 5.35 eV above the valence-band top and 1.41 eV below the conduction-band bottom. It takes more than one electron at once (negative U), and there the charge 0 lies 0.69 eV higher.", "Counting from the valence-band top, the study from r²SCAN's energies, in the same gap, has (+1/−1) at 5.27 eV.", "At a charge of +1, it has 1 Si at 1.66 Å and 2 Ca at 2.51 Å, where O had 1 Si at 1.60 Å and 2 Ca at 2.31 Å. At a charge of −1, it has 2 Ca at 2.22 Å, 3 O at 2.48 to 2.62 Å and 2 Si at 2.49 to 2.69 Å, where O had 1 Si at 1.60 Å and 2 Ca at 2.31 Å (of which 1 Si is now 2.90 Å away), and lies 1.6 Å off the site.", "HSE06 often makes so wide a gap too narrow, by a few tenths of an eV or, in the widest, by over 2 eV, so levels may lie further from one edge or both than is given, and one just inside the true gap may be missed."], "on_the_method": {"known_error": "Twenty donors' levels were 0.13 eV from measured ones on average, but the eight deeper than 0.1 eV were 0.3 off and the worst 1.2."}}, "run_times": {"this_property": ["Our DFT code, r²SCAN single point (32 atoms, 24 k-points): 13 s on 4 vCPUs (Intel Xeon 6975P-C).", "Our DFT code, HSE06 single point with band energies (32 atoms, 18 k-points, bands at 3 k-points): 2.7 min on 16 vCPUs (AMD EPYC).", "Our DFT code, r²SCAN single point with band energies (32 atoms, 48 k-points, bands at 4 k-points): 10 s on 16 vCPUs (AMD EPYC).", "Our DFT code, r²SCAN DFPT Γ-point phonons, permittivity and Born charges with their ground state (32 atoms, 24 k-points, further k-points of its own for the field's response): 69 s on 16 vCPUs (AMD EPYC).", "pydefect, finite-size charge corrections, 14 runs: 2 to 3 s each on 4 vCPUs (AMD EPYC), summing to 37 s.", "Its runs, timed or not, include those on the perfect crystal, and the semilocal search for the defect's structures."]}}